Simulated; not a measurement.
{"formula": "Rb3GdBr2Cl4", "space_group": "C2", "property": "magnetic ordering temperature, exchange couplings and magnons", "method": {"name": "r²SCAN+rVV10 fit to collinear orders' energies, with a classical Monte Carlo", "program": "The DFT code and UppASD 6.0.2", "known_error": "Our tests had too few crystals with such spins to give its error."}, "notes": ["These values belong to the calculated collinear order, which may well not be the real one, and another order would have others.", "The couplings are from the energies of collinear orders, with the relaxed crystal held. 14 runs were made, in cells of up to 40 atoms. The k-meshes have 9 to 18 points.", "The remaining notes are on the crystal's structure and ground state.", "The gap of a halide in r²SCAN+rVV10 is typically 25 to 35% too narrow, by our tests.", "r²SCAN+rVV10 can choose the wrong magnetic order, or give one to a crystal that really has none."], "caution": "Some of these results are doubtful; see the notes after them.", "structure": {"cell": {"a": 8.199, "b": 13.464, "c": 7.87, "beta": 114.17}, "sites": [["Rb", "2a", 0, 0, 0], ["Rb", "2a", 0, 0.3142, 0], ["Rb", "2b", 0, 0.84, 0.5], ["Gd", "2a", 0, 0.6474, 0], ["Br", "4c", 0.2301, 0.797, 0.2327], ["Cl", "4c", 0.1836, 0.657, 0.7873], ["Cl", "4c", 0.2264, 0.5064, 0.2056]], "relaxed_in": "r²SCAN+rVV10", "starting_structure": "a calculated one, made by putting other elements into a structure from the Materials Project or the Crystallography Open Database and relaxing it with the learned potential PET-OMat"}, "values": {"curie_temperature_K": null}, "ground_state": {"method": "r²SCAN+rVV10", "program": "dft", "energy_above_hull_meV_per_atom": 83, "magnetic_order": "ferromagnetic", "kind_of_order_is_decided_in_this_method": false}, "notes_on_the_results": {"notes": ["The fit is too poor for any of the figures below to be given as a value. Such a misfit comes from couplings of more than two spins, from orbitals that are filled differently in different orders, or from longer couplings than could be fitted.", "They are fitted to E = −Σ J e·e over pairs of unit vectors, so a positive J favours parallel spins. There are 4 couplings, out to 8.7 Å, which take in those of longer bonds. Of the couplings, 3 are too small to tell from none, and taken as none. The fit misses the energies by 0.00 meV per spin, where those energies span 0.00 meV per spin. The spins are Gd 7.0 μB, by the orders' net moments.", "No coupling reaches 0.01 meV, so its spins are as good as free, and there are no values.", "The remaining notes are on the crystal's structure and ground state.", "The magnetic order is undecided, since the lowest states are too close to rank with confidence. The spins lie 7.9 Å or more apart and hardly couple, so they would be paramagnetic at all but the lowest temperatures."]}, "run_times": {"this_property": ["r²SCAN+rVV10 single point, 14 runs (spin-polarised): from 7 s (20 atoms, 12 k-points) to 32 s (40 atoms, 9 k-points) on 16 vCPUs, summing to 2.6 min."]}}